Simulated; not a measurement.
{"series": "On surfaces of GaF₃, a metal atom takes 1 HCOO in exchange for the surface's halide", "what_changes": "the face or the site", "about": "These values are gathered from the members' own records, and the series may have further members that aren't given here. A pair of members is compared in the methods that have both. The methods disagree on it if two put it in opposite orders, each by more than any stated margin, and it's otherwise too close to tell if one is within that margin. Signs are counted likewise. A percentage is null where the mean size is within the margin. Agreement between methods doesn't show that they're right.", "quantities": [{"quantity": "the energy to take up the last ligand from its acid, in eV", "methods_and_checks": ["A model of a step in thermal atomic layer etching. Materials and reagents are varied systematically, so this pair needn't be a known or workable etch. Each value is the energy of its equation's right side less the left, so a large positive one is a very unfavourable step. What isn't in square brackets is a gas. Each gas is the one written molecule, though some would condense or form dimers, as those of Al and Ga do strongly. Plane-wave PAW DFT, with no zero-point terms. Learned potentials proposed the structures, r²SCAN+rVV10 converged them, and any other method is a single point on those. RPBE has no dispersion term, so can put a state that dispersion binds, as it does a large adsorbed molecule, far too high. This sort missed our check against the temperatures at which chlorosilanes and TiCl₄ begin to etch fluoride powders, which tests only an order. Over 17 cases, the energy of an atom's whole removal from one flat face in r²SCAN+rVV10 put 28 of 38 like pairs (74%) in the measured order, where the mark was 75% and chance gives 50%. Those cases rest on seven slabs, and no other ligand or sort of surface was tested. With two or more ligands on the atom, one search alone can miss a far lower form. "], "members": [{"member": "GaF₃(01-12) at its fivefold site", "note": "[surface] + HCOOH → [Ga with 1 HCOO] + HF.", "r²SCAN+rVV10": -1.15, "HSE06-D3(BJ)": -1.06, "rev-vdW-DF2": -0.96, "RPBE": -0.45, "ωB97M-V": -1.15}, {"member": "GaF₃(01-12) at its sixfold site", "note": "[surface] + HCOOH → [Ga with 1 HCOO] + HF. By a learned potential, the surface with 1 HCOO on its Ga atom and 1 F fewer is metastable by about 0.5 eV.", "r²SCAN+rVV10": -1.15, "HSE06-D3(BJ)": -1.05, "rev-vdW-DF2": -0.96, "RPBE": -0.45, "ωB97M-V": -1.15}, {"member": "GaF₃(01-12) with one added GaF₃ unit", "note": "[surface] + HCOOH → [Ga with 1 HCOO] + HF. By a learned potential, the surface with 1 HCOO on its Ga atom and 1 F fewer is metastable by about 1.0 eV.", "r²SCAN+rVV10": -0.62, "HSE06-D3(BJ)": -0.65, "rev-vdW-DF2": -0.59, "RPBE": -0.26, "ωB97M-V": -0.68}, {"member": "amorphous GaF₃", "note": "[surface] + HCOOH → [Ga with 1 HCOO] + HF. Its own record lists a doubt.", "r²SCAN+rVV10": -0.45, "HSE06-D3(BJ)": -0.4, "rev-vdW-DF2": -0.31, "RPBE": 0.19, "ωB97M-V": -0.44}], "agreement": {"margin": 0.03, "all methods but RPBE": {"on_each_member's_sign": {"agree": 4, "disagree": 0}, "on_each_pair's_order": {"agree": 5, "disagree": 0, "too_close_to_tell": 1}}, "all methods": {"on_each_member's_sign": {"agree": 3, "disagree": 1}, "on_each_pair's_order": {"agree": 5, "disagree": 0, "too_close_to_tell": 1}}, "HSE06-D3(BJ) against r²SCAN+rVV10": {"on_each_member's_sign": {"agree": 4, "disagree": 0}, "on_each_pair's_order": {"agree": 5, "disagree": 0, "too_close_to_tell": 1}, "mean_difference": 0.0525, "mean_absolute_difference_as_percent_of_the_mean_size": 8.0, "mean_absolute_difference_in_changes_between_members_as_percent_of_their_mean_size": 16.3}, "rev-vdW-DF2 against r²SCAN+rVV10": {"on_each_member's_sign": {"agree": 4, "disagree": 0}, "on_each_pair's_order": {"agree": 5, "disagree": 0, "too_close_to_tell": 1}, "mean_difference": 0.137, "mean_absolute_difference_as_percent_of_the_mean_size": 16.3, "mean_absolute_difference_in_changes_between_members_as_percent_of_their_mean_size": 20.2}, "ωB97M-V against r²SCAN+rVV10": {"on_each_member's_sign": {"agree": 4, "disagree": 0}, "on_each_pair's_order": {"agree": 5, "disagree": 0, "too_close_to_tell": 1}, "mean_difference": -0.0125, "mean_absolute_difference_as_percent_of_the_mean_size": 2.1, "mean_absolute_difference_in_changes_between_members_as_percent_of_their_mean_size": 8.0}, "RPBE against r²SCAN+rVV10": {"on_each_member's_sign": {"agree": 3, "disagree": 1}, "on_each_pair's_order": {"agree": 5, "disagree": 0, "too_close_to_tell": 1}, "mean_difference": 0.6, "mean_absolute_difference_as_percent_of_the_mean_size": 71.2, "mean_absolute_difference_in_changes_between_members_as_percent_of_their_mean_size": 41.1}}}, {"quantity": "the energy for the atom to leave with its ligands, in eV", "methods_and_checks": ["A model of a step in thermal atomic layer etching. Materials and reagents are varied systematically, so this pair needn't be a known or workable etch. Each value is the energy of its equation's right side less the left, so a large positive one is a very unfavourable step. What isn't in square brackets is a gas. Each gas is the one written molecule, though some would condense or form dimers, as those of Al and Ga do strongly. Plane-wave PAW DFT, with no zero-point terms. Learned potentials proposed the structures, r²SCAN+rVV10 converged them, and any other method is a single point on those. RPBE has no dispersion term, so can put a state that dispersion binds, as it does a large adsorbed molecule, far too high. This sort missed our check against the temperatures at which chlorosilanes and TiCl₄ begin to etch fluoride powders, which tests only an order. Over 17 cases, the energy of an atom's whole removal from one flat face in r²SCAN+rVV10 put 28 of 38 like pairs (74%) in the measured order, where the mark was 75% and chance gives 50%. Those cases rest on seven slabs, and no other ligand or sort of surface was tested. With two or more ligands on the atom, one search alone can miss a far lower form. "], "members": [{"member": "GaF₃(01-12) at its fivefold site", "note": "[Ga with 1 HCOO] → [vacancy] + GaF₂(HCOO). In r²SCAN+rVV10 the vacancy can heal by 1.1 eV.", "r²SCAN+rVV10": 5.43, "HSE06-D3(BJ)": 4.85, "rev-vdW-DF2": 4.31, "RPBE": 2.47, "ωB97M-V": 5.25}, {"member": "GaF₃(01-12) at its sixfold site", "note": "[Ga with 1 HCOO] → [vacancy] + GaF₂(HCOO). By a learned potential, the surface with 1 HCOO on its Ga atom and 1 F fewer is metastable by about 0.5 eV. In r²SCAN+rVV10 the vacancy can heal by 1.0 eV.", "r²SCAN+rVV10": 5.34, "HSE06-D3(BJ)": 4.73, "rev-vdW-DF2": 4.2, "RPBE": 2.24, "ωB97M-V": 5.09}, {"member": "GaF₃(01-12) with one added GaF₃ unit", "note": "[Ga with 1 HCOO] → [vacancy] + GaF₂(HCOO). By a learned potential, the surface with 1 HCOO on its Ga atom and 1 F fewer is metastable by about 1.0 eV.", "r²SCAN+rVV10": 3.15, "HSE06-D3(BJ)": 2.71, "rev-vdW-DF2": 2.36, "RPBE": 0.95, "ωB97M-V": 3.04}, {"member": "amorphous GaF₃", "note": "[Ga with 1 HCOO] → [vacancy] + GaF₂(HCOO). In r²SCAN+rVV10 the vacancy can heal by 0.1 eV. Its own record lists a doubt.", "r²SCAN+rVV10": 3.08, "HSE06-D3(BJ)": 2.75, "rev-vdW-DF2": 2.38, "RPBE": 1.24, "ωB97M-V": 2.97}], "agreement": {"margin": 0.03, "all methods but RPBE": {"on_each_member's_sign": {"agree": 4, "disagree": 0}, "on_each_pair's_order": {"agree": 5, "disagree": 1}}, "all methods": {"on_each_member's_sign": {"agree": 4, "disagree": 0}, "on_each_pair's_order": {"agree": 5, "disagree": 1}}, "HSE06-D3(BJ) against r²SCAN+rVV10": {"on_each_member's_sign": {"agree": 4, "disagree": 0}, "on_each_pair's_order": {"agree": 5, "disagree": 1}, "mean_difference": -0.49, "mean_absolute_difference_as_percent_of_the_mean_size": 11.5, "mean_absolute_difference_in_changes_between_members_as_percent_of_their_mean_size": 10.6}, "rev-vdW-DF2 against r²SCAN+rVV10": {"on_each_member's_sign": {"agree": 4, "disagree": 0}, "on_each_pair's_order": {"agree": 5, "disagree": 0, "too_close_to_tell": 1}, "mean_difference": -0.938, "mean_absolute_difference_as_percent_of_the_mean_size": 22.1, "mean_absolute_difference_in_changes_between_members_as_percent_of_their_mean_size": 17.9}, "ωB97M-V against r²SCAN+rVV10": {"on_each_member's_sign": {"agree": 4, "disagree": 0}, "on_each_pair's_order": {"agree": 6, "disagree": 0}, "mean_difference": -0.162, "mean_absolute_difference_as_percent_of_the_mean_size": 3.8, "mean_absolute_difference_in_changes_between_members_as_percent_of_their_mean_size": 5.3}, "RPBE against r²SCAN+rVV10": {"on_each_member's_sign": {"agree": 4, "disagree": 0}, "on_each_pair's_order": {"agree": 5, "disagree": 1}, "mean_difference": -2.52, "mean_absolute_difference_as_percent_of_the_mean_size": 59.4, "mean_absolute_difference_in_changes_between_members_as_percent_of_their_mean_size": 49.1}}}, {"quantity": "the energy of the whole removal from this site, in eV", "methods_and_checks": ["A model of a step in thermal atomic layer etching. Materials and reagents are varied systematically, so this pair needn't be a known or workable etch. Each value is the energy of its equation's right side less the left, so a large positive one is a very unfavourable step. What isn't in square brackets is a gas. Each gas is the one written molecule, though some would condense or form dimers, as those of Al and Ga do strongly. Plane-wave PAW DFT, with no zero-point terms. Learned potentials proposed the structures, r²SCAN+rVV10 converged them, and any other method is a single point on those. RPBE has no dispersion term, so can put a state that dispersion binds, as it does a large adsorbed molecule, far too high. This sort missed our check against the temperatures at which chlorosilanes and TiCl₄ begin to etch fluoride powders, which tests only an order. Over 17 cases, the energy of an atom's whole removal from one flat face in r²SCAN+rVV10 put 28 of 38 like pairs (74%) in the measured order, where the mark was 75% and chance gives 50%. Those cases rest on seven slabs, and no other ligand or sort of surface was tested. With two or more ligands on the atom, one search alone can miss a far lower form. "], "members": [{"member": "GaF₃(01-12) at its fivefold site", "note": "[surface] + HCOOH → [vacancy] + GaF₂(HCOO) + HF. In r²SCAN+rVV10 the vacancy can heal by 1.1 eV.", "r²SCAN+rVV10": 4.29, "HSE06-D3(BJ)": 3.8, "rev-vdW-DF2": 3.35, "RPBE": 2.02, "ωB97M-V": 4.1}, {"member": "GaF₃(01-12) at its sixfold site", "note": "[surface] + HCOOH → [vacancy] + GaF₂(HCOO) + HF. In r²SCAN+rVV10 the vacancy can heal by 1.0 eV.", "r²SCAN+rVV10": 4.2, "HSE06-D3(BJ)": 3.67, "rev-vdW-DF2": 3.24, "RPBE": 1.8, "ωB97M-V": 3.94}, {"member": "GaF₃(01-12) with one added GaF₃ unit", "note": "[surface] + HCOOH → [vacancy] + GaF₂(HCOO) + HF.", "r²SCAN+rVV10": 2.53, "HSE06-D3(BJ)": 2.05, "rev-vdW-DF2": 1.77, "RPBE": 0.69, "ωB97M-V": 2.36}, {"member": "amorphous GaF₃", "note": "[surface] + HCOOH → [vacancy] + GaF₂(HCOO) + HF. In r²SCAN+rVV10 the vacancy can heal by 0.1 eV. Its own record lists a doubt.", "r²SCAN+rVV10": 2.63, "HSE06-D3(BJ)": 2.35, "rev-vdW-DF2": 2.07, "RPBE": 1.43, "ωB97M-V": 2.54}], "agreement": {"margin": 0.03, "all methods but RPBE": {"on_each_member's_sign": {"agree": 4, "disagree": 0}, "on_each_pair's_order": {"agree": 6, "disagree": 0}}, "all methods": {"on_each_member's_sign": {"agree": 4, "disagree": 0}, "on_each_pair's_order": {"agree": 6, "disagree": 0}}, "HSE06-D3(BJ) against r²SCAN+rVV10": {"on_each_member's_sign": {"agree": 4, "disagree": 0}, "on_each_pair's_order": {"agree": 6, "disagree": 0}, "mean_difference": -0.445, "mean_absolute_difference_as_percent_of_the_mean_size": 13.0, "mean_absolute_difference_in_changes_between_members_as_percent_of_their_mean_size": 11.1}, "rev-vdW-DF2 against r²SCAN+rVV10": {"on_each_member's_sign": {"agree": 4, "disagree": 0}, "on_each_pair's_order": {"agree": 6, "disagree": 0}, "mean_difference": -0.805, "mean_absolute_difference_as_percent_of_the_mean_size": 23.6, "mean_absolute_difference_in_changes_between_members_as_percent_of_their_mean_size": 20.1}, "ωB97M-V against r²SCAN+rVV10": {"on_each_member's_sign": {"agree": 4, "disagree": 0}, "on_each_pair's_order": {"agree": 6, "disagree": 0}, "mean_difference": -0.178, "mean_absolute_difference_as_percent_of_the_mean_size": 5.2, "mean_absolute_difference_in_changes_between_members_as_percent_of_their_mean_size": 7.7}, "RPBE against r²SCAN+rVV10": {"on_each_member's_sign": {"agree": 4, "disagree": 0}, "on_each_pair's_order": {"agree": 6, "disagree": 0}, "mean_difference": -1.93, "mean_absolute_difference_as_percent_of_the_mean_size": 56.5, "mean_absolute_difference_in_changes_between_members_as_percent_of_their_mean_size": 58.8}}}]}